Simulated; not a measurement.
{"formula": "La2Pt4Ge3P", "space_group": "P-4m2", "property": "plasma frequency and Fermi velocity", "method": {"name": "r²SCAN", "program": "The DFT code and BoltzTraP2 26.3.1", "known_error": "In our tests on 28 metals, its plasma frequencies missed the measured ones by 13% in the median and were mostly too high, most of all in the magnets Fe and FeSn, at 1.7 and 2.6 times the measured."}, "notes": ["BoltzTraP2 interpolated the bands from 276 irreducible k-points. The sums over the Fermi surface are at 300 K, without spin–orbit coupling. The plasma frequency is Drude's, unscreened. All electrons are taken to have one mean free path λ, which isn't calculated. Correlations that make electrons heavier are left out."], "values": {"plasma_frequency_eV": 4.19, "rms_fermi_velocity_1e5_m_per_s": 4.73, "resistivity_times_mean_free_path_1e-16_ohm_m2": 14.3, "lowest_plasma_frequency_eV": 2.52, "highest_plasma_frequency_eV": 4.81, "resistivity_times_mean_free_path_along_best_axis_1e-16_ohm_m2": 11.4, "resistivity_times_mean_free_path_along_worst_axis_1e-16_ohm_m2": 29.2}, "structure": {"cell": {"a": 4.421, "c": 9.809}, "sites": [["La", "2g", 0, 0.5, 0.2568], ["Pt", "1a", 0, 0, 0], ["Pt", "1b", 0.5, 0.5, 0], ["Pt", "2g", 0, 0.5, 0.6126], ["Ge", "1c", 0.5, 0.5, 0.5], ["Ge", "2g", 0, 0.5, 0.8698], ["P", "1d", 0, 0, 0.5]], "relaxed_in": "r²SCAN", "starting_structure": "a calculated one from the Alexandria database"}, "ground_state": {"method": "r²SCAN", "program": "dft", "energy_above_hull_meV_per_atom": 45, "magnetic_order": "none"}, "notes_on_the_results": {"notes": ["The plasma frequency is 4.81 eV in the ab plane and 2.52 along c, with a root mean square of 4.19. On their own k-mesh, these sums have 0.58 states per eV and atom at the Fermi level.", "The resistivity times λ is 11.4 × 10⁻¹⁶ Ω m² in the ab plane and 29.2 along c, with a harmonic mean of 14.3."]}, "run_times": {"this_property": ["r²SCAN single point with band energies (10 atoms, 256 k-points, bands at 50 k-points): 36 s on 4 vCPUs (Intel Xeon).", "r²SCAN single point with band energies, 4 runs (10 atoms, 256 k-points): from 20 s (bands at 126 k-points) to 56 s (bands at 320 k-points) on 16 vCPUs, summing to 2.3 min.", "BoltzTraP2, band interpolation and Boltzmann transport, 3 runs (10 atoms, 6 bands): from 5 s (50 irreducible k-points) to 6 s (276 irreducible k-points) on 4 vCPUs (AMD EPYC), summing to 16 s.", "Together these used 41 vCPU-minutes."]}}